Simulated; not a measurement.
{"formula": "CsSc5S8", "space_group": "C2/m", "property": "lattice thermal conductivity", "of": {"temperature_K": 600}, "method": {"name": "the phonons' Boltzmann equation with three-phonon, four-phonon and isotope scattering, and wave-like tunnelling between branches, on forces from r²SCAN", "program": "The DFT code, phono3py 4.13 and FourPhonon 1.3, with our own scripts for the force constants", "known_error": "In our test of r²SCAN near 300 K on 7 crystals with such strongly damped phonons, it was typically a factor of 1.4 from the measured value, and mostly too low."}, "notes": ["The crystal is taken as perfectly ordered, and any mixing of its elements on one kind of site, as in a solid solution, would usually lower the conductivity, and greatly if their masses differ widely.", "The conductivity is a mean over directions, for the perfect lattice as it is at 0 K, whether or not that survives to this temperature.", "The force constants were fitted to the forces in 100 randomly displaced supercells, with Born charges found by perturbation theory with r²SCAN.", "The strongest bonds set the cubic forces' share, which says little of a loosely held atom.", "The carriers' medians are weighted by the heat that each mode carries, and that of the free path needn't be the product of the other two. These medians follow whichever modes still carry the heat, so more scattering can raise them.", "The carriers' speed along a direction is only its part that way, and the figures that name no direction are of the mean.", "Branches are counted from the lowest at each wavevector.", "The phonons' mesh has 630 wavevectors, and a listed mode's share of the heat is that of all its equivalent wavevectors together. The modes nearest Γ also stand for the longer waves that the mesh misses, so their shares, and those of the lowest frequencies, depend on the mesh. The four-phonon rates are sampled at random, so the lifetime and share of a mode that is scattered mostly that way can be far off.", "Tunnelling between branches is in the conductivity, and is left out of the shares of the heat and of the medians.", "Wavevectors q are in the reciprocal axes of the conventional cell.", "The remaining notes are on the crystal's structure and ground state.", "The gap in r²SCAN is typically 20 to 30% too narrow, by our tests."], "caution": "Some of these results are doubtful; see the notes after them.", "values": {"conductivity_W_per_m_K": 1.5, "conductivity_by_axis_W_per_m_K": {"a": 1.1, "b": 2.4, "c": 0.92}, "principal_conductivities_W_per_m_K": [0.9, 1.1, 2.4], "isotopically_pure_conductivity_W_per_m_K": 1.5, "conductivity_in_100_nm_grains_W_per_m_K": 1.3, "conductivity_by_axis_within_one_100_nm_grain_W_per_m_K": {"a": 0.95, "b": 2.2, "c": 0.73}, "frequency_below_which_heat_is_carried_in_100_nm_grains_cm-1": {"50%": 94, "90%": 233}, "percent_of_heat_by_the_lowest_three_branches_in_100_nm_grains": 31, "lattice_thermal_diffusivity_mm2_per_s": 0.85, "isochoric_heat_capacity_MJ_per_m3_K": 1.74, "heat_carriers": {"median_free_path_nm": 4.3, "median_speed_km_per_s": 2.3, "median_lifetime_ps": 1.8, "percent_of_heat_capacity_that_carries_half_the_heat": 3.1}, "heat_carriers_along_the_best_direction": {"median_speed_km_per_s": 1.9, "median_lifetime_ps": 1.5, "percent_of_heat_capacity_that_carries_half_the_heat": 3.8}, "heat_carriers_along_the_worst_direction": {"median_speed_km_per_s": 1.7, "median_lifetime_ps": 7.4, "percent_of_heat_capacity_that_carries_half_the_heat": 0.22}, "frequency_below_which_heat_is_carried_cm-1": {"50%": 84, "90%": 212}, "percent_of_heat_by_frequency_cm-1": {"0 to 50": 35, "50 to 100": 24, "100 to 150": 18, "150 to 200": 11, "200 to 250": 3, "250 to 300": 3, "over 300": 5}, "percent_of_heat_by_branch": {"1": 12, "2": 14, "3": 12, "4": 6, "5": 6, "6": 5, "7 to 42": 43}, "modes_that_carry_the_most_heat": [{"branch": 3, "at": "q = (0, 0, 1/7)", "equivalent_wavevectors": 2, "frequency_cm-1": 29, "speed_km_per_s": 5.4, "lifetime_ps": 20, "percent_of_heat": 3.2}, {"branch": 2, "at": "q = (0, 1/15, 1/7)", "equivalent_wavevectors": 4, "frequency_cm-1": 27, "speed_km_per_s": 3.2, "lifetime_ps": 21, "percent_of_heat": 2.4}, {"branch": 1, "at": "q = (0, 0, 1/7)", "equivalent_wavevectors": 2, "frequency_cm-1": 13, "speed_km_per_s": 2.6, "lifetime_ps": 53, "percent_of_heat": 2.0}, {"branch": 3, "at": "q = (0, 1/15, 0)", "equivalent_wavevectors": 2, "frequency_cm-1": 35, "speed_km_per_s": 4.8, "lifetime_ps": 12, "percent_of_heat": 1.9}, {"branch": 2, "at": "q = (1/3, 1/15, 0)", "equivalent_wavevectors": 4, "frequency_cm-1": 28, "speed_km_per_s": 2.8, "lifetime_ps": 14, "percent_of_heat": 1.2}, {"branch": 2, "at": "q = (1/3, 0, 0)", "equivalent_wavevectors": 2, "frequency_cm-1": 19, "speed_km_per_s": 3.0, "lifetime_ps": 21, "percent_of_heat": 1.2}, {"branch": 2, "at": "q = (0, 1/15, 0)", "equivalent_wavevectors": 2, "frequency_cm-1": 19, "speed_km_per_s": 3.1, "lifetime_ps": 19, "percent_of_heat": 1.2}, {"branch": 1, "at": "q = (0, 1/15, 1/7)", "equivalent_wavevectors": 4, "frequency_cm-1": 21, "speed_km_per_s": 2.6, "lifetime_ps": 16, "percent_of_heat": 1.1}], "heat_capacity_weighted_anharmonic_linewidth_percent_of_frequency": 4.3, "that_linewidth_without_four_phonon_scattering_percent": 2.8, "cubic_forces_at_classical_thermal_displacements_percent_of_harmonic": 26, "four_phonon_percent_of_heat_carrying_phonons_scattering": 16, "tunnelling_percent_of_conductivity": 19}, "structure": {"cell": {"a": 19.163, "b": 3.744, "c": 9.324, "beta": 104.41}, "sites": [["Cs", "2a", 0, 0, 0], ["Sc", "2d", 0, 0.5, 0.5], ["Sc", "4i", 0.1574, 0, 0.4653], ["Sc", "4i", 0.2047, 0, 0.8416], ["S", "4i", 0.0778, 0, 0.6504], ["S", "4i", 0.2658, 0, 0.3469], ["S", "4i", 0.3301, 0, 0.0108], ["S", "4i", 0.4146, 0, 0.6753]], "relaxed_in": "r²SCAN", "starting_structure": "a calculated one from the Alexandria database"}, "ground_state": {"method": "r²SCAN", "program": "dft", "energy_above_hull_meV_per_atom": 2, "magnetic_order": "none"}, "notes_on_the_results": {"notes": ["The direction of the lowest principal value lies 20° from c.", "The conductivity would be 19% higher without four-phonon scattering, and 1% lower in the relaxation-time approximation.", "Our own correction for the longest sound waves, which phono3py's mesh samples poorly, gives 8% of the conductivity.", "The grains' walls are taken to scatter every phonon. The conductivity in grains includes 0.29 W/(m K) of tunnelling, which was calculated again with the walls' scattering added to the modes' widths. The values by axis within one grain include tunnelling.", "Tunnelling isn't calculated again for the mean values without four-phonon scattering and with one isotope of each element, but is held at 0.29 W/(m K).", "By the fitted force constants, the lowest optical mode at Γ is 46 cm⁻¹, moving the atoms mostly along a, with 74% of its kinetic energy on Cs, 14% on S and 11% on Sc; and the lowest mode of the waves that double the cell, at q = (1/2, 1/2, 1/2), is 28 cm⁻¹, moving the atoms mostly along a, with 100% of its kinetic energy on Cs. Under 40 cm⁻¹ the fit can be off by tens of cm⁻¹, and can hide a weak instability. A mode can be low because its atoms are heavy, so these shares needn't show which atom is held most loosely.", "At 600 K its phonons are strongly damped. Heat then also shifts their frequencies, which is left out, and can change the value by a third or more.", "A separate calculation of its harmonic spectrum, by frozen waves, found no imaginary mode at its own wavevectors."]}, "run_times": {"this_property": ["Drawing of randomly displaced supercells: 1 s on 4 vCPUs (AMD EPYC).", "r²SCAN single point, 104 runs: from 5 s (56 atoms, 5 k-points) to 58 s (70 atoms, 10 k-points) on 16 vCPUs, summing to 39 min.", "r²SCAN DFPT permittivity and Born charges with their ground state (14 atoms, 60 k-points, further k-points of its own for the field's response): 27 s on 16 vCPUs (Intel Xeon).", "phono3py and FourPhonon, phonon Boltzmann transport with three-phonon scattering and randomly sampled four-phonon processes, after a fit of force constants to given forces (14 atoms, 630 three-phonon q-points): 7.3 min on 16 vCPUs (AMD EPYC).", "Together these used 13 vCPU-hours."]}}